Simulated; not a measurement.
{"material": "amorphous Si₅₆H₂₉N₁₅ at 2.368 g/cm³", "nominal_atomic_percent": {"H": 29.0, "N": 15.0, "Si": 56.0}, "how_its_cells_were_made": "Learned potentials (NEPs) cooled 6 melts of about 126 atoms (starting temperature 2600 to 3100 K) at 5.6 to 25 K/ps, at the stated density. Of several coolings of each, the amorphous one of lowest energy was annealed by the learned potential PET-MAD. The amorphous ones were 6 from NEP89. VASP, in r²SCAN+rVV10 without spin, then relaxed each glass's atoms at 0 K. Springs hindered gas molecules from forming while it was hot. The density is an input. So fast a quench leaves far more dangling bonds than a real film has, and the composition may really crystallise or unmix.", "cell": "Number 4 of 6. One cell's values scatter about the glass's.", "atoms_in_the_cell": {"H": 37, "N": 19, "Si": 71}, "structure": {"method": "A learned potential's quench, last relaxed in r²SCAN+rVV10 by our DFT code.", "cubic_cell_side_angstrom": 11.723, "positions_angstrom": {"H": [[6.79, 2.36, 10.17], [0.53, 10.41, 9.86], [9.7, 3.48, 10.34], [1.83, 8.93, 0.63], [2.06, 4.66, 1.5], [11.17, 6.4, 7.32], [3.53, 4.48, 3.33], [0.47, 3.7, 5.99], [1.14, 4.01, 9.79], [0.29, 10.3, 6.19], [2.04, 9.01, 10.36], [2.46, 8.86, 2.99], [10.01, 4.51, 6.5], [7.54, 7.32, 1.04], [7.32, 7.92, 4.66], [1.21, 5.2, 7.24], [8.88, 5.06, 8.78], [3.26, 6.48, 1.88], [1.21, 5.47, 4.89], [10.11, 9.11, 5.13], [7.96, 9.36, 6.08], [2.48, 6.92, 3.48], [7.66, 7.7, 10.55], [5.25, 5.84, 5.76], [6.54, 6.56, 3.34], [8.33, 8.75, 2.08], [10.16, 8.37, 6.99], [0.67, 10.85, 4.23], [7.43, 6.18, 5.59], [4.92, 7.3, 4.2], [1.03, 7.35, 1.11], [0.37, 8.05, 10.77], [1.03, 5.31, 0.07], [8.25, 9.98, 10.89], [11.17, 4.05, 8.23], [2.22, 2.8, 0.47], [11.0, 10.07, 11.29]], "N": [[10.96, 5.83, 10.08], [9.89, 8.41, 9.53], [10.19, 7.32, 0.54], [2.81, 9.46, 6.07], [11.5, 1.46, 5.08], [1.97, 6.47, 9.63], [3.55, 8.35, 8.45], [8.79, 5.65, 2.44], [10.16, 6.47, 4.82], [0.71, 8.0, 5.18], [2.99, 6.79, 6.12], [7.26, 9.35, 8.59], [5.44, 8.45, 6.42], [1.14, 3.4, 3.47], [10.88, 8.32, 2.84], [11.49, 5.62, 2.49], [0.76, 8.65, 8.04], [8.39, 5.55, 11.25], [10.23, 3.78, 4.19]], "Si": [[4.38, 0.0, 4.2], [3.71, 5.64, 0.71], [6.73, 0.53, 0.47], [3.44, 5.6, 9.12], [7.0, 0.78, 6.32], [0.03, 3.13, 4.71], [8.27, 8.87, 9.9], [0.72, 4.24, 2.01], [10.75, 2.63, 8.3], [10.3, 10.9, 0.58], [6.45, 10.85, 9.1], [11.45, 0.21, 3.86], [3.89, 3.45, 9.62], [1.87, 6.79, 4.81], [1.85, 0.56, 7.57], [1.99, 8.15, 9.18], [8.97, 0.85, 11.32], [1.21, 11.72, 9.73], [3.47, 2.35, 11.51], [9.65, 9.42, 2.24], [3.34, 11.1, 6.22], [8.94, 2.84, 4.94], [6.17, 3.65, 9.69], [4.83, 7.42, 9.28], [5.9, 8.28, 4.74], [7.83, 6.26, 7.03], [5.23, 10.81, 11.12], [8.79, 1.5, 3.03], [8.48, 10.75, 6.03], [3.63, 1.98, 7.85], [7.13, 5.3, 2.87], [10.11, 5.36, 3.51], [1.15, 9.12, 6.38], [8.36, 0.6, 9.06], [2.68, 5.3, 6.99], [10.87, 8.01, 4.52], [9.5, 4.93, 10.1], [6.86, 3.64, 4.37], [10.03, 11.22, 7.72], [6.29, 1.41, 4.21], [5.61, 9.97, 3.19], [5.32, 2.23, 1.23], [11.32, 1.64, 10.31], [3.13, 0.14, 10.99], [5.17, 7.15, 11.52], [2.77, 9.44, 1.66], [0.87, 5.36, 10.32], [10.77, 9.05, 8.17], [7.21, 11.53, 2.63], [6.47, 8.01, 7.77], [3.63, 1.4, 2.6], [3.75, 8.21, 6.75], [11.29, 2.66, 0.73], [5.0, 9.15, 1.03], [8.75, 6.47, 0.92], [5.63, 4.5, 1.36], [3.42, 3.34, 6.0], [2.84, 3.23, 3.77], [10.76, 7.44, 10.65], [9.3, 10.98, 3.89], [11.45, 7.15, 1.72], [5.11, 0.17, 7.51], [11.52, 1.08, 6.79], [0.12, 0.6, 1.62], [10.03, 5.98, 6.49], [8.5, 2.42, 7.33], [2.31, 11.67, 1.41], [8.93, 2.72, 1.03], [6.66, 5.3, 11.19], [5.43, 4.38, 5.96], [6.99, 4.17, 7.63]]}}, "density": {"method": "It's an input.", "g_per_cm3": 2.37}, "pressure": {"method": "The static pressure at that density, in r²SCAN+rVV10 by our DFT code.", "known_error": "It was within 1.5 GPa of VASP's in 19 films. It depends on the quench, and isn't a prediction of a deposited film's stress.", "gpa": 6.3}, "thermal_conductivity": {"method": "Calculated by the harmonic theory of Allen and Feldman, in r²SCAN+rVV10 without spin, by our plane-wave PAW DFT code. That relaxed the cell's atoms again at its volume, to 0.003 eV/Å, and found its force constants by perturbation theory, at 500 eV and the k-point (¼, ¼, ¼). They were interpolated to 4×4×4 wavevectors. The long-ranged forces of the Born charges are left out in this cell, where the filled and empty levels at that k-point, which may be a defect's, lie within 0.5 eV, and the levels there are smeared by 0.05 eV. A mode's diffusivity sums its couplings to the others by the heat flux, and we gave that sum's delta function a Gaussian's standard deviation of 1.3 meV, which is four spacings of the lower half of the modes. The modes have Bose–Einstein statistics, and the structure is frozen at every temperature. Anharmonicity, the long free paths of sound waves, any electrons' heat and a film's interfaces are left out.", "known_error": "It failed its check, and can read far too low. For 17 films of silicon nitride, silicon and carbon at room temperature, it gave a median 0.7 of the measured value, and 0.4 to 1.0 for eight in ten. It told them apart no better than one constant does. Hydrogenated silicon came out at a third of the measured value, and a bulk diamond-like carbon at under a tenth. Three carbon films read 0.8 to 1.5 at room temperature, and 0.4 to 0.9 at 100 K.", "at_300_k_w_per_m_k": 0.666, "along_x_y_and_z_at_300_k_w_per_m_k": [0.668, 0.601, 0.728], "by_temperature_w_per_m_k": {"100 K": 0.372, "150 K": 0.497, "200 K": 0.576, "250 K": 0.629, "300 K": 0.666, "400 K": 0.711, "500 K": 0.737, "600 K": 0.752}}, "run_times": ["r²SCAN+rVV10 relaxation, perturbation theory and Allen–Feldman sums in our DFT code (127 atoms): 1,691 s on 16 vCPUs (AMD EPYC)."]}